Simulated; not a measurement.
{"series": "The Ni adatom on Ni2Si (δ phase)", "what_changes": "the face", "about": "These values are gathered from the members' own records, and the series may have further members that aren't given here. A pair of members is compared in the methods that have both. The methods disagree on it if two put it in opposite orders, each by more than any stated margin, and it's otherwise too close to tell if one is within that margin. Signs are counted likewise. A percentage is null where the mean size is within the margin. Agreement between methods doesn't show that they're right.", "quantities": [{"quantity": "its migration barrier in the easiest direction, in eV"}, {"quantity": "its activation energy in the easiest direction, with its effective formation from the bulk at the exact composition, in eV", "methods_and_checks": ["Plane-wave DFT, on the structures of each member's meta-GGA, which began from a learned potential's search. PBEsol and RPBE are single points. A migration barrier is the highest saddle of the lowest route found on which the defect advances without end, over the lowest form that has the same atoms, which needn't lie on that route. The faces are bare and relaxed, and are ideal cuts unless a note says otherwise. A plane's energy here is the mean of an ideal cut's two sides, so a single face of another plane can be lower. This method missed its lab check. The main method differed from 11 measured barriers of a metal's own adatom, on faces of Al, Cu, Ir, Rh and W, by 22% on average (9 too high), and gave no value for 1 more. Our limit for passing is 20%. Vacancies, formation energies and compounds' faces are unchecked."], "agreement": {"margin": 0.05, "all methods": {"on_each_pair's_order": {"agree": 1, "disagree": 0}}, "PBEsol against r²SCAN": {"on_each_pair's_order": {"agree": 1, "disagree": 0}, "mean_difference": 0.095, "mean_absolute_difference_as_percent_of_the_mean_size": 7.0}, "RPBE against r²SCAN": {"on_each_pair's_order": {"agree": 1, "disagree": 0}, "mean_difference": -0.11, "mean_absolute_difference_as_percent_of_the_mean_size": 8.1}}}]}